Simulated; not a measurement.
{"series": "Sn in place of B at the dislocations of BAs", "what_changes": "the dislocation", "about": "These values are gathered from the members' own records, and the series may have further members that aren't given here. A pair of members is compared in the methods that have both. The methods disagree on it if two put it in opposite orders, each by more than any stated margin, and it's otherwise too close to tell if one is within that margin. Signs are counted likewise. A percentage is null where the mean size is within the margin. Agreement between methods doesn't show that they're right.", "quantities": [{"quantity": "the binding energy at the best place found, with the Fermi level at mid-gap unless a note says otherwise, in eV (positive for attraction)", "methods_and_checks": ["Plane-wave PAW DFT, on periodic arrays of dislocations 1 to 4 nm apart. r²SCAN relaxed the structures, and the other methods are single points. This kind of calculation missed its small check against measurements. In Si, r²SCAN binds neutral O 44% and neutral B 90% more strongly than measured, and neutral Au 53% more weakly, though measurements average over sites. A weaker check of sites, mostly against images of nitride alloys, passed with 9 of 10: in eight cases in GaN, AlN and diamond (four from one experiment) r²SCAN puts the solute on the observed side of the core, as its size alone would, and in GaN it picks the dislocation that gathers more Al, but not the one that gathers more Mg. Binding energies in other hosts, and the charge levels, are unchecked."], "members": [{"member": "90° Shockley partial (As core; double period)", "note": "Its charge is −1 at the core and +1 in the perfect crystal. Its Fermi level is 15% of the way up the gap. Its record lists doubts.", "r²SCAN": 2.12, "HSE06": 1.51, "dielectric-dependent r²SCAN hybrid": 1.68}, {"member": "90° Shockley partial (B core; double period)", "note": "Its charge is +1 at the core and +1 in the perfect crystal. In r²SCAN the clean cell would itself take up charge at that Fermi level, so the neutral line isn't the true reference there. Its record lists other doubts.", "r²SCAN": 1.9, "HSE06": 1.95, "dielectric-dependent r²SCAN hybrid": 1.94}, {"member": "30° Shockley partial (As core)", "note": "Its charge is −1 at the core and +1 in the perfect crystal. In r²SCAN the clean cell would itself take up charge at that Fermi level, so the neutral line isn't the true reference there. Its record lists other doubts.", "r²SCAN": 1.46, "HSE06": 1.23, "dielectric-dependent r²SCAN hybrid": 1.4}, {"member": "30° Shockley partial (B core)", "note": "Its charge is +1 at the core and +1 in the perfect crystal. In r²SCAN the clean cell would itself take up charge at that Fermi level, so the neutral line isn't the true reference there. Its record lists other doubts.", "r²SCAN": 1.24, "HSE06": 1.25, "dielectric-dependent r²SCAN hybrid": 1.26}], "agreement": {"margin": 0.03, "all methods": {"on_each_member's_sign": {"agree": 4, "disagree": 0}, "on_each_pair's_order": {"agree": 4, "disagree": 1, "too_close_to_tell": 1}}, "HSE06 against r²SCAN": {"on_each_member's_sign": {"agree": 4, "disagree": 0}, "on_each_pair's_order": {"agree": 4, "disagree": 1, "too_close_to_tell": 1}, "mean_difference": -0.195, "mean_absolute_difference_as_percent_of_the_mean_size": 13.4, "mean_absolute_difference_in_changes_between_members_as_percent_of_their_mean_size": 72.1}, "dielectric-dependent r²SCAN hybrid against r²SCAN": {"on_each_member's_sign": {"agree": 4, "disagree": 0}, "on_each_pair's_order": {"agree": 5, "disagree": 1}, "mean_difference": -0.11, "mean_absolute_difference_as_percent_of_the_mean_size": 8.3, "mean_absolute_difference_in_changes_between_members_as_percent_of_their_mean_size": 49.4}}}]}